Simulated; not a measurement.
{"formula": "Ca2HfZrO6", "space_group": "P2_1/c", "property": "spin–orbit splittings at the band edges", "method": {"name": "r²SCAN with spin–orbit coupling", "program": "dft", "known_error": "In our tests on 11 semiconductors with no atom heavier than tellurium, r²SCAN's split-off energies were typically 5% under the measured ones (in Carrier and Wei, arXiv:cond-mat/0403409), while its gaps are usually too narrow, and its spin splittings have had only one test against measurement (Sakano et al., arXiv:1205.3005)."}, "notes": ["The bands, and so the gap, were made self-consistent with spin–orbit coupling, with no atom moved.", "The crystal has an inversion, which with time reversal keeps every level twofold, so no band's spins are split.", "The remaining notes are on the crystal's structure and ground state.", "The gap in r²SCAN is typically 20 to 30% too narrow, by our tests."], "caution": "Some of these results are doubtful; see the notes after them.", "values": {"r²SCAN_gap_without_the_coupling_eV": 4.77, "r²SCAN_gap_with_the_coupling_eV": 4.74, "valence_top_at": "Γ", "conduction_bottom_at": "Γ", "valence_spin_splitting_meV": 0, "valence_spin_splitting_coefficient_α_eV_Å": 0, "conduction_spin_splitting_meV": 0, "conduction_spin_splitting_coefficient_α_eV_Å": 0}, "structure": {"cell": {"a": 5.567, "b": 5.753, "c": 9.737, "beta": 124.85}, "sites": [["Ca", "4e", 0.2367, 0.051, 0.7501], ["Hf", "2a", 0, 0, 0], ["Zr", "2d", 0.5, 0, 0.5], ["O", "4e", 0.1407, 0.2016, 0.4436], ["O", "4e", 0.2449, 0.6998, 0.444], ["O", "4e", 0.3549, 0.0401, 0.2489]], "relaxed_in": "r²SCAN", "starting_structure": "a calculated one from the Alexandria database"}, "ground_state": {"method": "r²SCAN", "program": "dft", "energy_above_hull_meV_per_atom": 0, "magnetic_order": "none"}, "notes_on_the_results": {"notes": ["Without the coupling, the valence edge at Γ has three levels within 113 meV. With it, the second pair of levels there lies 58 meV lower than the first, and the third 150 meV lower. The closest fit to one threefold level has a split-off energy of 89 meV. That doesn't count as a value, since without the coupling another level lies only 97 meV beyond them, and may be among those pairs.", "Without the coupling, the conduction edge at Γ has three levels within 166 meV. With it, the second pair of levels there lies 116 meV higher than the first, and the third 232 meV higher. The closest fit to one threefold level has a split-off energy of 136 meV, with the reverse of the coupling's sign in p orbitals. That doesn't count as a value, since unrelated levels can fit an energy so far under their spread by chance."]}, "run_times": {"this_property": ["r²SCAN+SOC single point with band energies (20 atoms, 36 k-points, with a search for the band edges over many further k-points): 21 s on 16 vCPUs (AMD EPYC)."]}}